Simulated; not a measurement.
{"formula": "La2N", "space_group": "P-3m1", "property": "relaxed structure and formation energy", "method": {"name": "r²SCAN+rVV10", "program": "dft", "known_error": "On layered crystals in our tests, it missed measured formation enthalpies by 0.08 eV per atom and volumes by 1.9% on average. Its competing phases and elements may have used any of our builds. Put on one zero, their energies agreed within 0.13 meV per atom in nine of ten, but about one magnetic run in fifty ended in another state."}, "notes": ["A learned potential took the relaxation's first steps, and DFT finished it. No distortion of lower symmetry was looked for, except any that an order of spins or orbitals brings, so the crystal may be unstable against one.", "The hull is built from a list of measured and predicted phases of these elements, in the same method. Most of those were relaxed by a learned potential and then loosely by DFT, which in a few left the potential's cell as it was.", "The states at the Fermi level are averaged over about 0.1 eV.", "The formation energy is relative to double hcp La and N₂ molecules."], "caution": "Some of these results are doubtful; see the notes after them.", "structure": {"cell": {"a": 3.698, "c": 6.573}, "sites": [["La", "2d", "1/3", "2/3", 0.2146], ["N", "1a", 0, 0, 0]], "relaxed_in": "r²SCAN+rVV10", "before_relaxation": {"source": "a calculated one from the Alexandria database", "space_group": "P-3m1", "cell": {"a": 3.682, "c": 6.747}, "sites": [["La", "2d", "1/3", "2/3", 0.2084], ["N", "1a", 0, 0, 0]]}}, "values": {"formation_energy_eV_per_atom": -1.034, "energy_above_hull_meV_per_atom": 45, "cohesive_energy_eV_per_atom": 5.45, "band_gap_eV": 0.0, "states_at_fermi_level_per_eV_per_atom": 0.8, "unenhanced_sommerfeld_coefficient_mJ_per_K2_per_mol_of_atoms": 1.88, "density_g_per_cm3": 6.23, "volume_Å3_per_atom": 25.95, "magnetic_order": "antiferromagnetic", "kind_of_order_is_decided_in_this_method": true, "net_moment_μB_per_formula_unit": 0.0, "dimensions_of_bonding": 2, "is_polar": false, "nearest_neighbours_Å": {"La–N": 2.56}, "neighbours": {"La": "3 N at 2.56 Å and 9 La (3 at 3.54 and 6 at 3.70 Å)", "N": "6 La at 2.56 Å [NLa₆ octahedron]"}, "lowest_mixture_of_other_formulas": [{"formula": "La4N3", "space_group": "R-3m", "share_of_atoms": 0.778, "formation_energy_eV_per_atom": -1.388, "structure_is_from": "OQMD"}, {"formula": "La", "share_of_atoms": 0.222}], "energy_above_that_mixture_meV_per_atom": 45}, "notes_on_the_results": {"notes": ["Through its 3 N, La shares edges with 3 La, and corners with 9 La (La–N–La 93 to 180°).", "The strongest bonds, judged by their lengths, form layers, and the shortest contact between those is La–La at 4.32 Å.", "Another structure of this formula, one from Alexandria in space group R-3m, lies 18 meV per atom below the crystal. That structure has a formation energy of −1.052 eV per atom and 26.1 Å³ per atom, and is listed with 3 atoms in its primitive cell. On its own mesh of k-points, that structure's gap is zero in r²SCAN+rVV10 (a full calculation may find another magnetic order, and a gap that differs by about 1 eV).", "Only some starts reach its moments, and DFT often gives such a metal moments that the real one lacks, so this one's may not be real.", "In its magnetic order, a distortion strains the crystal by up to 0.9% and shifts atoms by up to 0.03 Å, which is averaged out in the structure that is given."]}, "run_times": {"relaxation_and_ground_state": ["The learned potential PET-MAD, first guess at the structure, which DFT may not use (3 atoms): 12 s on 4 vCPUs (AMD EPYC).", "r²SCAN+rVV10 single point, 8 runs: from 6 s (3 atoms, 450 k-points, light settings) to 14 s (3 atoms, 450 k-points, spin-polarised, light settings) on 4 vCPUs (AMD EPYC), summing to 80 s.", "r²SCAN+rVV10 single point, 4 runs (6 atoms, spin-polarised): from 6 s (288 k-points, light settings) to 29 s (1,620 k-points) on 16 vCPUs (AMD EPYC), summing to 55 s.", "r²SCAN+rVV10 relaxation, 4 runs: from 12 s (3 atoms, 3,240 k-points, 5 steps) to 28 s (3 atoms, 3,240 k-points, spin-polarised, 5 steps) on 16 vCPUs (AMD EPYC), summing to 78 s.", "r²SCAN+rVV10 relaxation (3 atoms, 576 k-points, 5 steps): 12 s on 4 vCPUs (AMD EPYC).", "r²SCAN+rVV10 single point with band energies (6 atoms, 1,620 k-points, bands at 384 k-points, spin-polarised): 41 s on 16 vCPUs (AMD EPYC).", "Together these used 53 vCPU-minutes."]}}